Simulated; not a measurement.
{"formula": "Nb3Mo2Ru", "space_group": "P4/mmm", "property": "electric field gradients and quadrupole couplings", "method": {"name": "r²SCAN", "program": "dft", "known_error": "In our tests on 74 crystals, 83 quadrupole couplings of various elements lay typically 10% from the measured ones, and within 25% four times in five, though small ones can be far off."}, "caution": "Some of these results are doubtful; see the notes after them.", "values": {"sites": null}, "structure": {"cell": {"a": 3.199, "c": 9.619}, "sites": [["Nb", "1a", 0, 0, 0], ["Nb", "2g", 0, 0, 0.3327], ["Mo", "2h", 0.5, 0.5, 0.1696], ["Ru", "1d", 0.5, 0.5, 0.5]], "relaxed_in": "r²SCAN", "starting_structure": "a guess, made by putting other elements into a known structure and scaling its cell"}, "ground_state": {"method": "r²SCAN", "program": "dft", "energy_above_hull_meV_per_atom": 23, "magnetic_order": "none"}, "notes_on_the_results": {"notes": ["The gradients are for atoms at rest. Vzz is the tensor's principal value of largest size, in 10²¹ V/m², and η its asymmetry. C_Q is the size of eQVzz/h, for ⁹³Nb, which has spin 9/2 and Q = −320 mb (Stone, IAEA, INDC(NDS)-0833, 2021). A site's number counts its element's sites in the structure's order. None is given as a value, since a gradient at Nb didn't settle.", "At Nb1, Vzz = −0.50 along c and η = 0, so ⁹³Nb has C_Q = 3.90 MHz and its highest NQR line at 0.651 MHz. A coarser mesh of k-points changes it by 8%.", "The gradient at Nb2 didn't settle, since its Vzz of about +0.07 changes by 0.08 on a coarser mesh of k-points.", "By Löwdin's projections, Nb1's d orbitals hold 4.25 electrons, and dxy + dx²−y² − (dxz + dyz)/2 − dz² is +0.01, with z along the axis of Vzz. These counts move charge from anions to cations, so they compare only between sites with like neighbours, and to about 0.03 electron. A positive imbalance makes Vzz more positive, but uneven p orbitals, which aren't counted, often outweigh it.", "Vzz at other sites: Mo +3.16, Ru −5.27.", "At another element's site that isn't called unsure, a coarser mesh of k-points may change the gradient by up to a quarter, or by 0.04 × 10²¹ V/m² where it is small.", "The remaining notes are on the crystal's structure and ground state.", "Another structure of this formula, one from Alexandria in space group Cmmm, lies 20 meV per atom below the crystal."]}, "run_times": {"this_property": ["r²SCAN single point with electric field gradients (6 atoms, 3,888 k-points): 16 s on 16 vCPUs (Intel Xeon).", "r²SCAN single point with electric field gradients (6 atoms, 1,960 k-points): 31 s on 4 vCPUs (Intel Xeon).", "r²SCAN single point (6 atoms, 864 k-points): 29 s on 4 vCPUs (Intel Xeon).", "Together these used 8.3 vCPU-minutes."]}}